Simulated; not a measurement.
{"formula": "Na2BeGeTe4", "space_group": "I-4", "property": "orbital make-up of the electronic states", "method": {"name": "r²SCAN+rVV10, with Löwdin's projections of the states", "program": "our DFT code", "known_error": "In our tests on 61 crystals, our DFT code and VASP agreed within 0.05 eV on a centre and 1 point on a share nine times in ten, but another choice of orbitals often changes a share by 10 to 60% of itself, and typically moves a centre by 0.1 eV, or by 0.3 for an early metal's d and 0.7 for a metal's p."}, "notes": ["Our DFT code projects the states on free atoms' orbitals, made orthogonal by Löwdin's method, and our own script averages over energy, so counts and shares are approximate.", "A shell's centre is the mean energy of the middle 80% of its filled states, over all its element's atoms, and its marks are the means around their 10% and 90% points. Its count includes its share of the bonds, so a formally empty shell has one too.", "Energies are from the valence-band top, and states are counted down to −17 eV. A shell may have gaps between its marks, so its centre is a mean and needn't be a level. Weight in a distant band can pull a mark far out, and the centre too.", "The shares of the highest filled and the lowest empty state are means over any states that are degenerate with them. Those within 0.3 eV can differ, since a flatter band nearby can outweigh that state.", "The rest of the states lies in shells that aren't named, such as most elements' outer s, or in no orbital, as between the atoms. Most metals' empty p shells aren't projected on, so their neighbours' counts and shares take in part of that weight.", "These states are calculated without spin–orbit coupling, which would split Te 5p.", "The remaining notes are on the crystal's structure and ground state.", "Without spin–orbit coupling, a narrow gap in r²SCAN+rVV10 of a compound of Sb, Te, Hg or Tl can be too wide as well as too narrow."], "values": {"filled_shells": {"Ge 4s": {"electrons_per_atom": 1.4, "centre_eV": -9.15, "lower_mark_eV": -12.2, "upper_mark_eV": -6.2}, "Ge 4p": {"electrons_per_atom": 2.5, "centre_eV": null, "lower_mark_eV": null, "upper_mark_eV": -1.6}, "Te 5s": {"electrons_per_atom": 1.7, "centre_eV": -10.67, "lower_mark_eV": -12.0, "upper_mark_eV": -6.8}, "Te 5p": {"electrons_per_atom": 4.5, "centre_eV": -2.0, "lower_mark_eV": -4.5, "upper_mark_eV": -0.7}}, "shares_within_0.3_eV_of_the_valence_band_top_percent": {"Te 5p": 93, "Ge 4p": 2, "Te 5s": 1, "the rest": 3}, "shares_within_0.3_eV_of_the_conduction_band_bottom_percent": {"Te 5p": 65, "Ge 4s": 25, "Te 5s": 1, "Ge 4p": 1, "the rest": 8}, "shares_of_the_highest_filled_state_percent": {"Te 5p": 95, "Ge 4p": 2, "Te 5s": 1, "the rest": 2}, "shares_of_the_lowest_empty_state_percent": {"Te 5p": 67, "Ge 4s": 26, "the rest": 7}}, "structure": {"cell": {"a": 7.127, "c": 9.572}, "sites": [["Na", "2a", 0, 0, 0], ["Na", "2c", 0, 0.5, 0.25], ["Be", "2b", 0, 0, 0.5], ["Ge", "2d", 0, 0.5, 0.75], ["Te", "8g", 0.1827, 0.2466, 0.6106]], "relaxed_in": "r²SCAN+rVV10", "starting_structure": "a calculated one from the Alexandria database"}, "ground_state": {"method": "r²SCAN+rVV10", "program": "our DFT code", "energy_above_hull_meV_per_atom": 45, "magnetic_order": "none"}, "notes_on_the_results": {"notes": ["Part of Ge 4p lies far down, among the s bands, which pull its lower mark down to −10.8 eV, and can pull its centre too, which comes out at −4.38 eV, so neither is given as a value."]}, "run_times": {"this_property": ["Our DFT code, r²SCAN+rVV10 single point with density of states (8 atoms, 5×5×5 k-mesh, 11×11×11 k-mesh for the density of states): 52 s on 16 vCPUs (Intel Xeon)."]}}